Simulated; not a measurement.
{"reaction": "Sc(NEtMe)3 → Sc(NHMe)(NEtMe)2 + C2H4", "what": "Loss of an alkene from NEtMe in tris(ethylmethylamido)scandium, in the gas", "ligands": {"NEtMe": "ethylmethylamido", "NHMe": "methylamido"}, "about": "Each species is calculated as one uncharged molecule in vacuum, in its lowest form found, whatever its form in a real solid, liquid or vapour. Molecules are chosen to fill series, and some have never been made.", "series": ["Loss of an alkene from NEtMe in M(NEtMe)3, in the gas", "Loss of an alkene from X in ScX3, in the gas"], "method": {"program": "The DFT code, in Gaussian basis sets, with all electrons and scalar relativity (X2C).", "structures": "Shapes, conformers and spins were searched with the learned potential OrbMol-v2. The lowest few of each spin were then relaxed in PBE0-D3(BJ), which also gave the harmonic vibrations. That used x2c-TZVPPall on C and H, and the energies' basis on other atoms.", "energies": "Single points on those structures, each with a search for lower electronic states, in x2c-TZVPPall (quadruple zeta from K on) with added diffuse functions, and with no counterpoise correction. Open shells are unrestricted, and so is a singlet where that lowers it. Each species has the spin that is lowest in ωB97M-V, which is the main method. ωB97M(2) is a double hybrid.", "CCSD(T)": "On restricted Hartree–Fock orbitals, in x2c-TZVPPall, plus MP2's change on going to x2c-QZVPPall with added diffuse functions. Hf to Hg instead have cc-pwCVTZ-PP and cc-pwCVQZ-PP, with core potentials. The valence is correlated, with any shells just under it, and the rest is frozen. It isn't extrapolated to a complete basis.", "thermal_terms": "An ideal gas at 1 bar, of rigid rotors with PBE0-D3(BJ)'s unscaled harmonic vibrations. The entropy of modes under about 100 cm⁻¹ is damped by Grimme's formula. Only one conformer counts, so entropies and free energies of floppy molecules are rough. All the methods share these terms, and the spin–orbit shift.", "charges_and_bond_orders": "Intrinsic charges and spin populations come from the DFT code's own form of intrinsic atomic orbitals, and bond orders are Wiberg–Mayer indices in similar orbitals.", "spin_orbit_coupling": "Only degenerate radicals' first-order lowering is counted, from their PBE0 orbitals, or for a free atom from the DFT code's built-in PBE atom."}, "check_against_measurements": "This kind of step is unchecked, as the check had no such case. On 16 measured enthalpies of reductive elimination (of H2, CH4, SiH4 or a halogen, mostly from groups 13 and 14), ωB97M-V is off by a mean of 11 kJ/mol (3.7%), and passes the marks that were set beforehand.", "check_of_the_search": "Of 139 random reactions that were searched again, with 2.5 times the effort and other random starts, 0 of 263 species and 2 of 32 saddles came out over 4 kJ/mol lower. The largest fall in a barrier was 41 kJ/mol (13%). The reaction enthalpies moved by a mean of 0.1 kJ/mol (0.04%). That leaves out 1 whose repeat hadn't ended.", "products_less_reactants": {"enthalpy_at_298_K_kJ_per_mol": {"ωB97M-V": 81.1, "PBE0-D3(BJ)": 95.5, "r²SCAN-D4": 85.6, "ωB97M(2)": 85.2, "CCSD(T)": 82.8}, "agreement": "The 5 values agree on its sign. They span 14 kJ/mol, or 18% of ωB97M-V's.", "its_parts_kJ_per_mol": {"ωB97M-V electronic energy": 88.9, "spin–orbit shift": 0.0, "PBE0-D3(BJ) zero-point energy": -11.6, "heating to 298 K": 3.7}, "PBE0-D3(BJ)_entropy_at_298_K_J_per_mol_K": 175, "ωB97M-V_Gibbs_energy_at_1_bar_kJ_per_mol": {"298 K": 29, "500 K": -8, "700 K": -44}, "D3(BJ)_dispersion's_part_of_PBE0's_value_kJ_per_mol": 18.6}, "barrier": {"path": "One step, in the reactant's spin, in which a hydrogen moves from the alkyl group's second carbon to the ligand's donor atom, whose bond to that group breaks. No other mechanism was searched, and one may be faster.", "no_result": "In 32 tries the learned potential OrbMol-v2 found no saddle point that joins these reactants and products. That doesn't show that there is none."}, "species": [{"species": "Sc(NEtMe)3", "name": "tris(ethylmethylamido)scandium", "formula": "C9H24N3Sc", "spin": "singlet", "starts_relaxed": {"by the learned potential": 48, "by DFT, until clearly higher": 2}, "in_PBE0-D3(BJ)": {"bonds_to_the_centre": [{"ligand": "NEtMe", "count": 3, "distances_Å": {"Sc–N": 2.017}, "bond_order": 0.86, "relaxed_force_constant_N_per_m": 235, "ligand's_intrinsic_charge_e": -0.43}], "angles_degrees": {"N–Sc–N": [118, 119, 120]}, "centre's_charge_e": {"intrinsic": 1.29, "Bader": 1.97}, "dipole_moment_D": 1.49, "highest_filled_level_eV": -5.49, "orbital_gap_eV": 4.8, "zero_point_energy_kJ_per_mol": 860.9, "entropy_at_298_K_J_per_mol_K": 596, "strongest_harmonic_infrared_bands_[cm⁻¹,km/mol]": [[1228, 112], [1257, 114], [2930, 208], [2940, 464], [2948, 416]], "atoms_Å": "Sc 0.000 0.000 0.000; C -2.063 -0.019 2.704; C -2.836 0.037 1.402; N -2.004 -0.039 0.227; C -2.829 -0.045 -0.958; H -2.740 0.086 3.554; H -1.543 -0.975 2.815; H -1.315 0.774 2.758; H -3.436 0.963 1.382; H -3.574 -0.784 1.391; H -3.480 0.842 -1.006; H -2.224 -0.041 -1.869; H -3.491 -0.925 -1.003; C 2.432 1.678 -1.646; C 1.849 0.576 -2.506; N 0.756 -0.100 -1.861; C 0.158 -1.084 -2.726; H 2.785 1.286 -0.689; H 3.269 2.166 -2.148; H 1.680 2.446 -1.436; H 1.515 1.006 -3.465; H 2.648 -0.139 -2.770; H 0.888 -1.833 -3.071; H -0.639 -1.638 -2.212; H -0.296 -0.641 -3.627; C 1.201 -1.826 1.499; C 1.627 -0.554 2.226; N 1.151 0.609 1.529; C 1.570 1.837 2.132; H 0.105 -1.943 1.474; H 1.604 -1.855 0.475; H 1.569 -2.723 1.994; H 1.250 -0.597 3.263; H 2.728 -0.556 2.303; H 1.202 1.947 3.165; H 1.198 2.694 1.564; H 2.668 1.930 2.176"}}, {"species": "Sc(NHMe)(NEtMe)2", "name": "bis(ethylmethylamido)(methylamido)scandium", "formula": "C7H20N3Sc", "spin": "singlet", "starts_relaxed": {"by the learned potential": 40, "by DFT, until clearly higher": 2}, "in_PBE0-D3(BJ)": {"bonds_to_the_centre": [{"ligand": "NHMe", "count": 1, "distances_Å": {"Sc–N": 1.999}, "bond_order": 0.93, "relaxed_force_constant_N_per_m": 247, "ligand's_intrinsic_charge_e": -0.44}, {"ligand": "NEtMe", "count": 2, "distances_Å": {"Sc–N": 1.999}, "bond_order": 0.87, "relaxed_force_constant_N_per_m": 248, "ligand's_intrinsic_charge_e": -0.43}], "angles_degrees": {"N–Sc–N": [119, 120, 121]}, "centre's_charge_e": {"intrinsic": 1.31, "Bader": 1.96}, "dipole_moment_D": 0.37, "highest_filled_level_eV": -5.69, "orbital_gap_eV": 4.68, "zero_point_energy_kJ_per_mol": 715.1, "entropy_at_298_K_J_per_mol_K": 552, "strongest_harmonic_infrared_bands_[cm⁻¹,km/mol]": [[590, 124], [1266, 116], [2942, 179], [2955, 374], [2985, 214]], "atoms_Å": "Sc 0.000 0.000 0.000; C 1.682 1.596 -2.232; N 0.498 1.248 -1.480; H 2.539 1.016 -1.881; H 1.581 1.394 -3.307; H 1.957 2.653 -2.127; H -0.277 1.826 -1.791; C 3.832 -0.747 0.245; C 2.502 -1.400 -0.111; N 1.421 -1.145 0.816; C 1.599 -1.799 2.083; H 3.716 0.336 0.326; H 4.586 -0.957 -0.518; H 4.215 -1.117 1.198; H 2.206 -1.044 -1.111; H 2.655 -2.486 -0.228; H 2.478 -1.439 2.635; H 0.735 -1.628 2.730; H 1.716 -2.889 1.971; C -2.780 1.950 -0.474; C -3.003 0.878 0.572; N -1.855 0.034 0.767; C -2.128 -0.991 1.746; H -3.666 2.578 -0.582; H -1.945 2.601 -0.200; H -2.568 1.506 -1.450; H -3.289 1.358 1.523; H -3.876 0.270 0.279; H -2.367 -0.574 2.737; H -2.978 -1.626 1.452; H -1.268 -1.657 1.874"}}, {"species": "C2H4", "name": "ethylene", "formula": "C2H4", "smiles": "C=C", "spin": "singlet"}], "run_times": ["search over shapes, conformers and spins, with the learned potential OrbMol-v2, 3 runs (6 to 37 atoms): 14 to 328 s each on 4 vCPUs (AMD EPYC).", "PBE0-D3(BJ) relaxations and vibrations, in the DFT code, 2 runs (31 to 37 atoms): 397 to 733 s each on 16 vCPUs (AMD EPYC).", "single points in four functionals, with PBE0's charges and bond orders, in the DFT code, 2 runs (31 to 37 atoms): 125 to 299 s each on 16 vCPUs (AMD EPYC).", "PBE0-D3(BJ) relaxations and vibrations, in the DFT code (6 atoms): 10 s on 4 vCPUs (AMD EPYC).", "single points in four functionals, with PBE0's charges and bond orders, in the DFT code (6 atoms): 17 s on 4 vCPUs (AMD EPYC).", "CCSD(T) in a triple-zeta basis, and MP2 in a quadruple-zeta one, in the DFT code, 2 runs (31 to 37 atoms): 58 to 74 s each on one H200.", "CCSD(T) in a triple-zeta basis, and MP2 in a quadruple-zeta one, in the DFT code (6 atoms): 5 s on 4 vCPUs (AMD EPYC).", "search for the saddle point, with the learned potential OrbMol-v2 (37 atoms): 1,768 s on 4 vCPUs (AMD EPYC)."]}